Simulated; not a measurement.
{"formula": "AgSbO3", "space_group": "Fd-3m", "property": "the band gap in LAK, TASK, mTASK or HLE17, semilocal stand-ins for a hybrid", "method": {"name": "a meta-GGA made for gaps, starting from the crystal as relaxed in r²SCAN", "program": "VASP 6.6.1", "settings": {"functional": "TASK"}, "run_in": "TASK", "in_general": "Each meta-GGA is self-consistent on the ground state's structure and magnetic order, without spin–orbit coupling. Against measured gaps, our mean signed errors for s–p semiconductors and for insulators over 4.5 eV were: TASK +0.1 and −0.5 eV, mTASK +0.4 and +0.5, LAK −0.2 and −2.4, HLE17 −0.3 and −1.7, and r²SCAN −0.6 and −2.5. All were low for oxides with empty d shells, and TASK averaged −0.7 in oxides and fluorides. VASP gives the levels, and our own scripts find the band edges. Any check in GPAW calls Libxc through a wrapper of our own for LAK and HLE17, and makes some of its PAW files afresh."}, "structure": {"origin_choice": 2, "cell": {"a": 10.285}, "sites": [["Ag", "16c", 0, 0, 0], ["Sb", "16d", 0.5, 0.5, 0.5], ["O", "48f", 0.4257, 0.125, 0.125]], "relaxed_in": "r²SCAN", "starting_structure": "a measured one from the Crystallography Open Database"}, "values": {"band_gap_in_TASK_in_eV": 1.65, "excess_of_the_least_direct_gap_over_the_band_gap_in_TASK_in_eV": 0}, "notes_on_the_results": {"notes": ["Band gap in TASK, by VASP, on the structure that r²SCAN gave: 1.65 eV, direct, at Γ.", "Band gap in r²SCAN itself, by our DFT code in the ground state: 0.95 eV, direct, at Γ."]}, "run_times": {"this_calculation": ["VASP, TASK ground state and band-edge search (20 atoms, 4×4×4 k-mesh): 3.0 min on 16 vCPUs (AMD EPYC)."]}}